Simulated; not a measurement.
{"formula": "LaCrO3", "space_group": "R-3c", "property": "refractive index and optical absorption", "method": {"name": "r²SCAN+U by independent particles, moved to HSE06's gap, without excitons, local fields, phonons or spin–orbit coupling", "program": "dft", "known_error": "We have no test on magnets, and in our tests on 54 other crystals with direct gaps over 1.2 eV, it missed the refractive index measured below the gap by 3% on average."}, "notes": ["In a magnet one shift for all transitions is crude, and those within an ion's own shell, which colour many such crystals, are missing. r²SCAN+U misplaces the f levels of La, so the transitions from or to them are unreliable.", "The onsets share the error of HSE06's gap. In our tests on 44 magnetic insulators of 3d metals, HSE06 missed the measured gap, mostly an edge of absorption, by 0.7 eV on average, and was usually too wide.", "Coordinates of k are in the reciprocal axes of the conventional cell.", "The remaining notes are on the crystal's structure and ground state.", "In our tests on oxides, the gap in r²SCAN with a U missed measured ones by 0.5 eV on average, and was about as often too wide as too narrow.", "r²SCAN+U can choose the wrong magnetic order, or give one to a crystal that really has none."], "structure": {"cell": {"a": 5.534, "c": 13.298}, "sites": [["La", "6a", 0, 0, 0.25], ["Cr", "6b", 0, 0, 0], ["O", "18e", 0.438, 0, 0.25]], "relaxed_in": "r²SCAN+U (U = 1 eV on Cr)", "starting_structure": "a calculated one from the Materials Project"}, "values": {"refractive_index_at_long_wavelengths": 2.17, "electronic_permittivity": 4.72, "refractive_index_at_589_nm": 2.22, "refractive_index_at_589_nm_by_polarisation": {"across c": 2.23, "along c": 2.19}, "birefringence_at_long_wavelengths": 0.041, "birefringence_at_589_nm": 0.043, "abbe_number": 35, "onset_of_direct_absorption_at_1_per_μm_eV": 4.67, "onset_above_band_gap_eV": 0.2, "onset_of_direct_absorption_at_10_per_μm_eV": 5.28, "direct_absorption_at_589_nm_per_μm": 0, "efficiency_of_an_ideal_solar_cell_0.5_μm_thick_by_direct_absorption_percent": 0.0}, "ground_state": {"method": "r²SCAN+U", "program": "dft", "energy_above_hull_meV_per_atom": 0, "magnetic_order": "antiferromagnetic"}, "notes_on_the_results": {"notes": ["Every transition is moved up by 1.52 eV, which makes the least direct gap 4.49 eV, as in HSE06. That is also its band gap, to within 0.02 eV.", "The transition across r²SCAN+U's least direct gap, at the zone-boundary point k = (0, 0.5, 1), is forbidden or nearly so: its Kane energy 2|p|²/m is under 0.01 eV. The first transition at that point whose mean Kane energy is 1 eV or more lies 1.71 eV higher.", "The polarisations' onsets lie close together: their spread, from where one reaches 1 per μm to where all do, is 0.03 eV.", "Up to 11 eV, the mean ε₂, smoothed, has peaks of 7.6 at 7.6 eV, 6.9 at 9.2 eV and 6.8 at 10.0 eV."]}, "run_times": {"this_property": ["HSE06 single point with band energies (10 atoms, 4×4×4 k-mesh, bands at 1 k-point, spin-polarised): 16 s on 16 vCPUs (AMD EPYC).", "r²SCAN+U single point with independent-particle optics, 2 runs (10 atoms, 7×7×7 k-mesh, spin-polarised): 34 s (1 k-point for the optics, 50 empty bands) and 8.8 min (62 empty bands) on 4 vCPUs (AMD EPYC).", "Together these used 42 vCPU-minutes."]}}